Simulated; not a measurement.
{"formula": "Cr2CoP3", "space_group": "Pm", "property": "orbital make-up of the electronic states", "method": {"name": "r²SCAN, with Löwdin's projections of the states", "program": "our DFT code", "known_error": "In our tests on 61 crystals, our DFT code and VASP agreed within 0.05 eV on a centre and 1 point on a share nine times in ten, but another choice of orbitals often changes a share by 10 to 60% of itself, and typically moves a centre by 0.1 eV, or by 0.3 for an early metal's d and 0.7 for a metal's p."}, "notes": ["Our DFT code projects the states on free atoms' orbitals, made orthogonal by Löwdin's method, and our own script averages over energy, so counts and shares are approximate.", "A shell's centre is the mean energy of the middle 80% of its filled states, over all its element's atoms, and its marks are the means around their 10% and 90% points. Its count includes its share of the bonds, so a formally empty shell has one too.", "Energies are from the Fermi level, and states are counted down to −12 eV, or −17 for Cr 3d and P 3p. A shell may have gaps between its marks, so its centre is a mean and needn't be a level. Weight in a distant band can pull a mark far out, and the centre too.", "Densities of states are of both spins, and are converged to about 5%, except beside narrow peaks and in dips. Those at the Fermi level are averaged over about 0.1 eV, so beside a steep edge they take in its tail.", "The rest of the states lies in shells that aren't named, such as most elements' outer s, or in no orbital, as between the atoms. Most metals' empty p shells aren't projected on, so their neighbours' counts and shares take in part of that weight.", "The remaining notes are on the crystal's structure and ground state.", "r²SCAN puts the magnetic metals Cr, Fe and Co too low in energy beside many of their compounds, so one that has been made can seem unstable, most of all where that element is among its competing phases.", "r²SCAN can give a metal moments that are too large, or that the real one lacks, and can choose the wrong order."], "caution": "The crystal's structure or ground state is in some doubt; see the notes after the results.", "structure": {"cell": {"a": 5.267, "b": 3.2, "c": 17.644, "beta": 90.2}, "sites": [["Cr", "1a", 0, 0, 0], ["Cr", "1a", 0.0055, 0, 0.3254], ["Cr", "1a", 0.0013, 0, 0.663], ["Cr", "1a", 0.5008, 0, 0.0332], ["Cr", "1a", 0.507, 0, 0.359], ["Cr", "1a", 0.504, 0, 0.6958], ["Cr", "1b", 0.9949, 0.5, 0.5279], ["Cr", "1b", 0.993, 0.5, 0.8654], ["Co", "1b", 0.5011, 0.5, 0.4967], ["Co", "1b", 0.5002, 0.5, 0.8342], ["Co", "1b", 0.5006, 0.5, 0.1636], ["Co", "1b", 1, 0.5, 0.1953], ["P", "1a", 0.1886, 0, 0.1244], ["P", "1a", 0.2043, 0, 0.4526], ["P", "1a", 0.2004, 0, 0.7893], ["P", "1a", 0.6799, 0, 0.9095], ["P", "1a", 0.6823, 0, 0.5718], ["P", "1a", 0.6927, 0, 0.2335], ["P", "1b", 0.3126, 0.5, 0.2806], ["P", "1b", 0.3094, 0.5, 0.6177], ["P", "1b", 0.308, 0.5, 0.9552], ["P", "1b", 0.8117, 0.5, 0.0776], ["P", "1b", 0.8112, 0.5, 0.4053], ["P", "1b", 0.8091, 0.5, 0.7423]], "relaxed_in": "r²SCAN", "starting_structure": "a calculated one from the Materials Project"}, "values": {"filled_shells": {"Cr 3d": {"electrons_per_atom": 5.3, "centre_eV": -2.5, "lower_mark_eV": -6.4, "upper_mark_eV": -0.6}, "Co 3d": {"electrons_per_atom": 7.9, "centre_eV": -2.39, "lower_mark_eV": -4.8, "upper_mark_eV": -0.8}, "P 3p": {"electrons_per_atom": 3.6, "centre_eV": -4.69, "lower_mark_eV": -7.9, "upper_mark_eV": -2.1}}, "states_at_the_fermi_level_per_eV_per_atom": 0.44, "mean_states_per_eV_per_atom_in_ranges_from_the_fermi_level": {"−1.5 to 0 eV": 0.73, "−0.3 to 0 eV": 0.51, "0 to 0.3 eV": 0.42, "0 to 1.5 eV": 0.55}, "shares_at_the_fermi_level_percent": {"Cr 3d": 57, "Co 3d": 23, "P 3p": 13, "the rest": 7}, "states_at_the_fermi_level_per_eV_per_atom_of_its_element": {"Cr 3d": 0.74, "Co 3d": 0.61, "P 3p": 0.11}}, "ground_state": {"method": "r²SCAN", "program": "our DFT code", "energy_above_hull_meV_per_atom": 48, "magnetic_order": "antiferromagnetic"}, "notes_on_the_results": {"notes": ["Within 1.5 eV of the Fermi level the density of states, per eV and atom and averaged over about 0.1 eV, is highest (1.05) at −1.05 eV. Within 1.5 eV of the Fermi level it is lowest (0.38) at +0.10 eV.", "The remaining notes are on the crystal's structure and ground state.", "In its magnetic order, a distortion shifts atoms by up to 0.03 Å, which is averaged out in the structure that is given."]}, "run_times": {"this_property": ["Our DFT code, r²SCAN single point with density of states (48 atoms, 126 k-points, 572-point k-mesh for the density of states, spin-polarised): 31 min on 16 vCPUs (AMD EPYC)."]}}